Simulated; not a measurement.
{"formula": "MgCl2", "space_group": "P-3m1", "property": "refractive index and optical absorption", "method": {"name": "r²SCAN+rVV10 by independent particles, moved to HSE06's gap, without excitons, local fields, phonons or spin–orbit coupling", "program": "dft", "known_error": "In our tests on 54 crystals with direct gaps over 1.2 eV, it missed the refractive index measured below the gap by 3% on average, while Abbe numbers were about a quarter too high, and absorption near the edge was often only half the measured."}, "notes": ["Local fields would lower the index and the absorption most for light polarised perpendicular to its layers. In our tests on four layered semiconductors, that index less the one within the layers was 0.2 to 0.6 too high, so a large birefringence may be half the real one, and a small one many times too small or of the wrong sign.", "The onsets rest on HSE06's gap, which is too narrow in such halides, and leave out excitons, which lower a real edge and so take back part of that error. In our tests on five, that gap lay from 1.5 eV under the measured edge of absorption to 0.3 above it.", "The remaining notes are on the crystal's structure and ground state.", "The gap of a halide in r²SCAN+rVV10 is typically 25 to 35% too narrow, by our tests."], "values": {"refractive_index_at_long_wavelengths": 1.71, "electronic_permittivity": 2.93, "refractive_index_at_589_nm": 1.73, "refractive_index_at_589_nm_by_polarisation": {"across c": 1.74, "along c": 1.71}, "birefringence_at_long_wavelengths": 0.024, "birefringence_at_589_nm": 0.025, "abbe_number": 53, "onset_of_direct_absorption_at_1_per_μm_eV": 7.05, "onset_above_band_gap_eV": 0.1, "onset_of_direct_absorption_at_10_per_μm_eV": 7.84, "direct_absorption_at_589_nm_per_μm": 0, "efficiency_of_an_ideal_solar_cell_0.5_μm_thick_by_direct_absorption_percent": 0.0}, "measured": ["Measured on MgCl2 (hexagonal): refractive index 1.59 (at 589 nm, lower of two listed values).", "Measured on MgCl2 (R-3m): refractive index 1.675 (at 589.3 nm, in the basal plane).", "Measured on MgCl2 (chloromagnesite, R-3m): refractive index 1.59 (at 589 nm, along c).", "Measured on MgCl2 (chloromagnesite): refractive index 1.675 (at 589 nm, anisotropic crystal).", "Measured on MgCl2 (hexagonal, R-3m): refractive index 1.675 (at 589 nm, in the basal plane, 298 K).", "Measured on MgCl2 (R-3m): refractive index 1.675 (at 589 nm)."], "structure": {"cell": {"a": 3.622, "c": 5.83}, "sites": [["Mg", "1a", 0, 0, 0], ["Cl", "2d", "1/3", "2/3", 0.2347]], "relaxed_in": "r²SCAN+rVV10", "starting_structure": "a measured one from the Crystallography Open Database"}, "ground_state": {"method": "r²SCAN+rVV10", "program": "dft", "energy_above_hull_meV_per_atom": 0, "magnetic_order": "none"}, "notes_on_the_results": {"notes": ["Every transition is moved up by 0.62 eV, which makes the least direct gap 6.95 eV, as in HSE06. That is also its band gap.", "The transition across r²SCAN+rVV10's least direct gap, at Γ, is allowed: its Kane energy 2|p|²/m is 3.24 eV, as a mean over polarisations (0.00 across c and 9.7 along c).", "Some polarisation reaches 1 per μm at 6.96 eV, and at 7.26 eV all of them do, a spread of 0.29 eV. By axis, it is first reached at 7.26 eV across c and 6.96 eV along c.", "Up to 14 eV, the mean ε₂, smoothed, has peaks of 7.5 at 9.8 eV and 6.5 at 12.5 eV."]}, "run_times": {"this_property": ["HSE06 single point (3 atoms, 100 k-points): 6 s on 16 vCPUs (AMD EPYC).", "r²SCAN+rVV10 single point with independent-particle optics, 2 runs (3 atoms, 288 k-points): 5 s (1 k-point for the optics, 9 empty bands) and 14 s (15 empty bands) on 4 vCPUs (AMD EPYC).", "Together these used 2.9 vCPU-minutes."]}}